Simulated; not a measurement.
{"formula": "KLiCuF6", "space_group": "C2/m", "property": "band gap", "method": {"name": "HSE06, without phonons or spin–orbit coupling", "program": "dft", "known_error": "In our tests on 44 magnetic insulators of 3d metals, HSE06 missed the measured gap, mostly an edge of absorption, by 0.7 eV on average, and was usually too wide."}, "notes": ["Whether the gap is direct is judged in the zone of the magnetic cell, which is twice as large as the crystal's primitive cell and folds its bands.", "HSE06 can hold up moments and open a false gap in a compound of more than divalent copper that is really a metal.", "The remaining notes are on the crystal's structure and ground state.", "r²SCAN can choose the wrong magnetic order, or give one to a crystal that really has none."], "structure": {"cell": {"a": 11.692, "b": 7.242, "c": 6.646, "beta": 124.21}, "sites": [["K", "4i", 0.3519, 0, 0.6216], ["Li", "2a", 0, 0, 0], ["Li", "2c", 0, 0, 0.5], ["Cu", "4e", 0.25, 0.25, 0], ["F", "4i", 0.0807, 0, 0.3235], ["F", "4i", 0.2302, 0, 0.0736], ["F", "8j", 0.0926, 0.3018, 0.9687], ["F", "8j", 0.1583, 0.2001, 0.6816]], "relaxed_in": "r²SCAN", "starting_structure": "a calculated one from the Alexandria database"}, "values": {"band_gap_eV": 0.92, "gap_type": "direct", "least_direct_gap_eV": 0.92, "sizes_of_the_largest_moments_within_atomic_spheres_μB": {"Cu": 0.72}}, "ground_state": {"method": "r²SCAN", "program": "dft", "energy_above_hull_meV_per_atom": 59, "band_gap_eV": 0.51, "magnetic_order": "antiferromagnetic"}, "notes_on_the_results": {"notes": ["The remaining notes are on the crystal's structure and ground state.", "The crystal's relaxation began in space group Imma with 18 atoms in the primitive cell, and didn't keep that symmetry."]}, "run_times": {"this_property": ["HSE06 single point with band energies (36 atoms, 24 k-points, bands at 7 k-points, spin-polarised): 2.3 min on 32 vCPUs (Intel Xeon).", "PBEsol+U single point (36 atoms, 8 k-points, spin-polarised): 35 s on 4 vCPUs (Intel Xeon).", "PBEsol+U single point, 5 runs (36 atoms, 8 k-points, spin-polarised): 6 to 8 s each on 16 vCPUs (Intel Xeon), summing to 35 s.", "PBEsol+U search for the lowest filling of the orbitals (36 atoms, 8 k-points, spin-polarised, light settings): 66 s on 4 vCPUs (Intel Xeon).", "HSE06 single point with band energies (36 atoms, 24 k-points, bands at 7 k-points, spin-polarised): 15 min on 32 vCPUs (Intel Xeon).", "Together these used 9.7 vCPU-hours."]}}